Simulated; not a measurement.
{"formula": "CaIr3Ga4", "space_group": "P4/mmm", "property": "relaxed structure and formation energy", "method": {"name": "r²SCAN", "program": "our DFT code", "known_error": "On alloys and other crystals with few anions or none in our tests, it missed measured formation enthalpies by 0.05 eV per atom and volumes by 1.5% on average. Its competing phases and elements may have used any of our builds. Put on one zero, their energies agreed within 0.13 meV per atom in nine of ten, but about one magnetic run in fifty ended in another state."}, "notes": ["A learned potential took the relaxation's first steps, and DFT finished it. No distortion of lower symmetry was looked for, except any that an order of spins or orbitals brings, so the crystal may be unstable against one.", "The values with spin–orbit coupling rest on a further run, with no atom moved. All the others leave it out. In our tests on six compounds, our DFT code and VASP differed by 0.01 eV per atom on average in the coupling's effect on the formation energy.", "The hull is built from a list of measured and predicted phases of these elements, in the same method. Most of those were relaxed by a learned potential and then loosely by DFT, which in a few left the potential's cell as it was.", "In our tests the cohesive energies of 22 transition metals missed by 0.4 eV per atom on average, and a compound carries its elements' errors in proportion.", "The states at the Fermi level are averaged over about 0.1 eV.", "A label such as Ir1 counts that element's sites, in the structure's order.", "The formation energy is relative to fcc Ca, fcc Ir and α-Ga.", "Our list of phases has no other structure of this formula, so none was compared."], "structure": {"cell": {"a": 4.167, "c": 8.225}, "sites": [["Ca", "1a", 0, 0, 0], ["Ir", "1b", 0, 0, 0.5], ["Ir", "2h", 0.5, 0.5, 0.1495], ["Ga", "4i", 0, 0.5, 0.3226]], "relaxed_in": "r²SCAN", "before_relaxation": {"source": "a calculated one from the Alexandria database", "space_group": "P4/mmm", "cell": {"a": 4.215, "c": 8.29}, "sites": [["Ca", "1a", 0, 0, 0], ["Ir", "1b", 0, 0, 0.5], ["Ir", "2h", 0.5, 0.5, 0.1496], ["Ga", "4i", 0, 0.5, 0.3222]]}}, "values": {"formation_energy_eV_per_atom": -0.536, "energy_above_hull_meV_per_atom": 72, "cohesive_energy_eV_per_atom": 4.89, "band_gap_eV": 0.0, "states_at_fermi_level_per_eV_per_atom": 0.44, "unenhanced_sommerfeld_coefficient_mJ_per_K2_per_mol_of_atoms": 1.03, "density_g_per_cm3": 10.41, "volume_Å3_per_atom": 17.85, "magnetic_order": "none", "formation_energy_with_spin_orbit_eV_per_atom": -0.522, "band_gap_with_spin_orbit_eV": 0.0, "states_at_fermi_level_with_spin_orbit_per_eV_per_atom": 0.45, "dimensions_of_bonding": 3, "is_polar": false, "nearest_neighbours_Å": {"Ir–Ir": 2.46, "Ir–Ga": 2.52, "Ca–Ir": 3.19}, "neighbours": {"Ca": "8 Ir at 3.19 Å and 8 Ga at 3.37 Å", "Ir1": "8 Ga at 2.54 Å [cube]", "Ir2": "1 Ir at 2.46 Å, 4 Ga at 2.52 Å and 4 Ca at 3.19 Å", "Ga": "4 Ir (2 at 2.52 and 2 at 2.54 Å), 5 Ga (1 at 2.92 and 4 at 2.95 Å) and 2 Ca at 3.37 Å"}, "lowest_mixture_of_other_formulas": [{"formula": "CaIr2Ga2", "space_group": "P4/nmm", "share_of_atoms": 0.469, "formation_energy_eV_per_atom": -0.661, "structure_is_from": "OQMD"}, {"formula": "Ir3Ga5", "space_group": "P-4n2", "share_of_atoms": 0.375, "formation_energy_eV_per_atom": -0.517, "structure_is_from": "the Materials Project"}, {"formula": "Ca2Ir3Ga5", "space_group": "Ibam", "share_of_atoms": 0.156, "formation_energy_eV_per_atom": -0.667, "structure_is_by_analogy": true}], "energy_above_that_mixture_meV_per_atom": 72}, "notes_on_the_results": {"notes": ["No lower state came from starting with parallel or opposed spins."]}, "run_times": {"relaxation_and_ground_state": ["The learned potential PET-MAD, first guess at the structure, which DFT may not use (8 atoms): 18 s on 4 vCPUs (AMD EPYC).", "Our DFT code, r²SCAN single point, 13 runs: from 8 s (8 atoms, 216 k-points, light settings) to 30 s (16 atoms, 144 k-points, spin-polarised, light settings) on 4 vCPUs (AMD EPYC), summing to 3.5 min.", "Our DFT code, r²SCAN relaxation (8 atoms, 294 k-points, 6 steps): 17 s on 4 vCPUs (AMD EPYC).", "Our DFT code, r²SCAN single point with band energies (8 atoms, 294 k-points, bands at 160 k-points): 18 s on 4 vCPUs (AMD EPYC).", "Our DFT code, r²SCAN single point with density of states (8 atoms, 128 k-points, 1,024-point k-mesh for the density of states): 16 s on 4 vCPUs (AMD EPYC).", "Our DFT code, r²SCAN+SOC single point with density of states (8 atoms, 128 k-points, 1,024-point k-mesh for the density of states): 20 s on 16 vCPUs (AMD EPYC).", "Together these used 24 vCPU-minutes."]}}